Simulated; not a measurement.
{"fragment": "W", "formula": "W", "face": "W(110)", "about": "Part of a network of reactions for the thermal atomic layer deposition of W on itself. The slab was cut from the crystal at rev-vdW-DF2's lattice (a = 3.172 Å), and is 6.7 Å thick, with its lowest 50% of atoms held. In rev-vdW-DF2's tests of this slab with Cl, CO and an adatom, a finer k-mesh than the energies' moved an energy of adsorption by up to 0.04 eV (2.1%), a wider cell (where the site was the same) by 0.010 eV (0.5%), and more held layers by 0.02 eV (0.8%), where the percentages are of those energies' mean size.", "method": "Plane-wave PAW DFT. rev-vdW-DF2 made the structures and vibrations, from starts that learned potentials proposed, and r²SCAN+rVV10, optB88-vdW and RPBE are single points on those structures. optB88-vdW is close kin to rev-vdW-DF2, so their agreement shows little, and RPBE has no dispersion, so it binds large fragments too weakly. A star marks what is adsorbed. Each fragment is alone in its cell on a clean face, where a film that grows is crowded and rough. Energies are electronic, with no zero-point energy unless they say so. The slab is W64, with its lowest 32 atoms held, in a cell of 1.14 nm² by 22.5 Å, with a dipole correction. Its k-mesh is 3×3 for structures and 3×3 for energies, which are extrapolated from a Gaussian smearing of 0.2 eV. Each energy had a search for lower electronic states. rev-vdW-DF2's also tested for a magnet, and the other methods have spin only where it found one. Free molecules and solids were relaxed in rev-vdW-DF2 too, in cells and meshes of their own, and each method has one cutoff for them and the slab. Atoms count as bonded within 1.22 times the sum of their covalent radii plus 0.1 Å, and hollows of different stacking aren't told apart. Wavenumbers are with the slab held still, so by the reduced mass the stretch of a bond to one of its atoms is too low, by up to about half where that atom is much the lighter.", "search": "The learned potential PET-MAD relaxed 32 starts, which were made by docking it at random sites. Another learned potential relaxed 48 more starts. DFT relaxed 2 of the proposed structures.", "known_errors": ["Against 9 binding energies of H, O and small molecules on Ru, Rh and Ir, derived from measurements, the mean absolute error was 0.33 eV (29% of the mean size) in rev-vdW-DF2, 0.49 (43%) in r²SCAN+rVV10, 0.33 (29%) in optB88-vdW and 0.29 (25%) in RPBE. In rev-vdW-DF2, all of them were too strong. RPBE's error is mostly that of NH₃ and two alkanes, which it binds too weakly or not at all. In rev-vdW-DF2, 7 differences between them of over 0.2 eV (0.61 on average) were 25% off, and 100% had the right sign. So rev-vdW-DF2 missed our pass mark (0.2 eV and 25%, with differences under 50% off and 85% right in sign). Trends between faces are barely tested. No measured case had a halogen, a precursor or a large ligand, or was on Mo or a compound.", "A random 75 early fragments were searched again, about three times as hard and from another seed. In rev-vdW-DF2 that found a state over 0.1 eV lower (3% of a mean formation energy) in 6 of them, by at most 0.8 eV. The larger ones among them had had about 50 to 65 starts on PET-MAD, where later ones have 112."], "formation_energy_eV": {"reaction": "W(solid) → W*", "rev-vdW-DF2": 1.3, "r²SCAN+rVV10": 1.36, "optB88-vdW": 1.22, "RPBE": 1.2, "range": "0.16 eV, 13% of their mean size (0.14 eV without RPBE)", "signs": "agree"}, "in_rev-vdW-DF2": {"bonded": "W to 4 W", "bonds_to_the_slab_Å": {"W1–W(s)": [2.46, 2.46, 2.79, 2.79]}, "bader_charge_e": -0.18, "work_function_eV": {"clean": 5.02, "with_it": 4.57}, "d_band_centre_of_the_bonded_atoms_when_clean_eV": 0.0, "largest_move_of_a_slab_atom_Å": 0.12, "wavenumbers_cm-1": "47 120 187", "structure_Å": "W1 0.00 0.00 1.83; W(s) -0.94 -1.33 0.00; W(s) -1.79 1.27 0.11; W(s) 1.79 -1.27 0.11; W(s) 0.94 1.33 0.00"}, "run_times": ["a search for a fragment's poses with the learned potential PET-MAD (65 atoms): 26 s on 16 vCPUs (AMD EPYC).", "relaxations with a learned potential, and not DFT (65 atoms): 4 s on one shared H100.", "rev-vdW-DF2 relaxation of a slab, 3 runs (64 to 65 atoms): 78 to 195 s each on 16 vCPUs (AMD EPYC, Intel Xeon).", "rev-vdW-DF2 single point on a slab, with a search for lower electronic states, 3 runs (64 to 65 atoms): 35 to 690 s each on 16 vCPUs (AMD EPYC, Intel Xeon).", "r²SCAN+rVV10 single point on a slab, with a search for lower electronic states, 2 runs (64 to 65 atoms): 166 to 196 s each on 16 vCPUs (Intel Xeon).", "optB88-vdW single point on a slab, with a search for lower electronic states, 2 runs (64 to 65 atoms): 75 to 117 s each on 16 vCPUs (AMD EPYC, Intel Xeon).", "RPBE single point on a slab, with a search for lower electronic states, 2 runs (64 to 65 atoms): 36 to 137 s each on 16 vCPUs (AMD EPYC, Intel Xeon).", "rev-vdW-DF2 force constants of an adsorbate by finite differences in the DFT code (65 atoms): 143 s on 16 vCPUs (AMD EPYC)."]}